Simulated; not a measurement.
{"series": "on Si(100)-(2×1), with one OH and one H on each dimer, and every OH on the same side of the row: first HfL₄ binds at O–H and loses L as HL; and in this step the grafted group loses L as HL to another O–H", "what_changes": "the ligand L", "about": "These values are gathered from the members' own records, and the series may have further members that aren't given here. A pair of members is compared in the methods that have both. The methods disagree on it if two put it in opposite orders, each by more than any stated margin, and it's otherwise too close to tell if one is within that margin. Signs are counted likewise. A percentage is null where the mean size is within the margin. Agreement between methods doesn't show that they're right.", "quantities": [{"quantity": "the barrier from the lowest earlier minimum on the surface to the saddle, in eV", "methods_and_checks": ["Plane-wave PAW DFT on slabs in the DFT code, with no zero-point terms. A learned potential proposed the structures, r²SCAN+rVV10 converged them, and any other method is a single point on those. This sort of step missed our check against measurements. Against 4 measured apparent activation energies, of silanes with silica's OH and of water with Al–CH₃, with zero-point terms added, r²SCAN+rVV10 was off by 0.27 eV on average (31% of their mean size), and too low in 2. On the same structures the error was 0.26 eV (30%) in HSE06-D3(BJ), 0.28 eV (33%) in rev-vdW-DF2, 0.48 eV (56%) in RPBE. Of 5 differences over 0.3 eV between those cases, r²SCAN+rVV10 had the right sign in 3, and was off by 0.45 eV (55%) on average. One reference was measured in supercritical CO₂, and one is our slope through two measured rates. No barrier of a metal precursor, or on a nitride, was checked. As a rough test of energies, one molecule's ligand exchanges in r²SCAN+rVV10 released this share of a whole cycle's measured heat, which includes the film's condensation: 72% for Al₂O₃. RPBE has no dispersion term, so can put a state that dispersion binds, as it does a large adsorbed molecule, far too high. The methods' agreement is therefore also counted without it."], "members": [{"member": "Cl", "r²SCAN+rVV10": 0.64, "HSE06-D3(BJ)": 0.69, "rev-vdW-DF2": 0.58, "RPBE": 0.6, "ωB97M-V": 0.79}, {"member": "NEtMe", "note": "Its own record lists a doubt. Its step draws two distant sites together, and its energies may be far lower at a closer pair.", "r²SCAN+rVV10": 0.18, "HSE06-D3(BJ)": 0.21, "rev-vdW-DF2": 0.19, "RPBE": 0.32, "ωB97M-V": 0.2}], "agreement": {"margin": 0.03, "all methods but RPBE": {"on_each_member's_sign": {"agree": 2, "disagree": 0}, "on_each_pair's_order": {"agree": 1, "disagree": 0}}, "all methods": {"on_each_member's_sign": {"agree": 2, "disagree": 0}, "on_each_pair's_order": {"agree": 1, "disagree": 0}}, "HSE06-D3(BJ) against r²SCAN+rVV10": {"on_each_member's_sign": {"agree": 2, "disagree": 0}, "on_each_pair's_order": {"agree": 1, "disagree": 0}, "mean_difference": 0.04, "mean_absolute_difference_as_percent_of_the_mean_size": 9.8, "mean_absolute_difference_in_changes_between_members_as_percent_of_their_mean_size": 4.3}, "rev-vdW-DF2 against r²SCAN+rVV10": {"on_each_member's_sign": {"agree": 2, "disagree": 0}, "on_each_pair's_order": {"agree": 1, "disagree": 0}, "mean_difference": -0.025, "mean_absolute_difference_as_percent_of_the_mean_size": 8.5, "mean_absolute_difference_in_changes_between_members_as_percent_of_their_mean_size": 15.2}, "ωB97M-V against r²SCAN+rVV10": {"on_each_member's_sign": {"agree": 2, "disagree": 0}, "on_each_pair's_order": {"agree": 1, "disagree": 0}, "mean_difference": 0.085, "mean_absolute_difference_as_percent_of_the_mean_size": 20.7, "mean_absolute_difference_in_changes_between_members_as_percent_of_their_mean_size": 28.3}, "RPBE against r²SCAN+rVV10": {"on_each_member's_sign": {"agree": 2, "disagree": 0}, "on_each_pair's_order": {"agree": 1, "disagree": 0}, "mean_difference": 0.05, "mean_absolute_difference_as_percent_of_the_mean_size": 22.0, "mean_absolute_difference_in_changes_between_members_as_percent_of_their_mean_size": 39.1}}}, {"quantity": "the largest rise on the whole way from the reactants to the products, any desorption included, in eV", "methods_and_checks": ["Plane-wave PAW DFT on slabs in the DFT code, with no zero-point terms. A learned potential proposed the structures, r²SCAN+rVV10 converged them, and any other method is a single point on those. This sort of step missed our check against measurements. Against 4 measured apparent activation energies, of silanes with silica's OH and of water with Al–CH₃, with zero-point terms added, r²SCAN+rVV10 was off by 0.27 eV on average (31% of their mean size), and too low in 2. On the same structures the error was 0.26 eV (30%) in HSE06-D3(BJ), 0.28 eV (33%) in rev-vdW-DF2, 0.48 eV (56%) in RPBE. Of 5 differences over 0.3 eV between those cases, r²SCAN+rVV10 had the right sign in 3, and was off by 0.45 eV (55%) on average. One reference was measured in supercritical CO₂, and one is our slope through two measured rates. No barrier of a metal precursor, or on a nitride, was checked. As a rough test of energies, one molecule's ligand exchanges in r²SCAN+rVV10 released this share of a whole cycle's measured heat, which includes the film's condensation: 72% for Al₂O₃. RPBE has no dispersion term, so can put a state that dispersion binds, as it does a large adsorbed molecule, far too high. The methods' agreement is therefore also counted without it."], "members": [{"member": "Cl", "r²SCAN+rVV10": 0.82, "HSE06-D3(BJ)": 0.81, "rev-vdW-DF2": 0.69, "RPBE": 0.6, "ωB97M-V": 0.84}, {"member": "NEtMe", "note": "Its own record lists a doubt. Its step draws two distant sites together, and its energies may be far lower at a closer pair.", "r²SCAN+rVV10": 0.95, "HSE06-D3(BJ)": 0.9, "rev-vdW-DF2": 0.87, "RPBE": 0.32, "ωB97M-V": 1.03}], "agreement": {"margin": 0.03, "all methods but RPBE": {"on_each_member's_sign": {"agree": 2, "disagree": 0}, "on_each_pair's_order": {"agree": 1, "disagree": 0}}, "all methods": {"on_each_member's_sign": {"agree": 2, "disagree": 0}, "on_each_pair's_order": {"agree": 0, "disagree": 1}}, "HSE06-D3(BJ) against r²SCAN+rVV10": {"on_each_member's_sign": {"agree": 2, "disagree": 0}, "on_each_pair's_order": {"agree": 1, "disagree": 0}, "mean_difference": -0.03, "mean_absolute_difference_as_percent_of_the_mean_size": 3.4, "mean_absolute_difference_in_changes_between_members_as_percent_of_their_mean_size": 30.8}, "rev-vdW-DF2 against r²SCAN+rVV10": {"on_each_member's_sign": {"agree": 2, "disagree": 0}, "on_each_pair's_order": {"agree": 1, "disagree": 0}, "mean_difference": -0.105, "mean_absolute_difference_as_percent_of_the_mean_size": 11.9, "mean_absolute_difference_in_changes_between_members_as_percent_of_their_mean_size": 38.5}, "ωB97M-V against r²SCAN+rVV10": {"on_each_member's_sign": {"agree": 2, "disagree": 0}, "on_each_pair's_order": {"agree": 1, "disagree": 0}, "mean_difference": 0.05, "mean_absolute_difference_as_percent_of_the_mean_size": 5.6, "mean_absolute_difference_in_changes_between_members_as_percent_of_their_mean_size": 46.2}, "RPBE against r²SCAN+rVV10": {"on_each_member's_sign": {"agree": 2, "disagree": 0}, "on_each_pair's_order": {"agree": 0, "disagree": 1}, "mean_difference": -0.425, "mean_absolute_difference_as_percent_of_the_mean_size": 48.0, "mean_absolute_difference_in_changes_between_members_as_percent_of_their_mean_size": 315.4}}}, {"quantity": "the reaction energy, in eV", "methods_and_checks": ["Plane-wave PAW DFT on slabs in the DFT code, with no zero-point terms. A learned potential proposed the structures, r²SCAN+rVV10 converged them, and any other method is a single point on those. This sort of step missed our check against measurements. Against 4 measured apparent activation energies, of silanes with silica's OH and of water with Al–CH₃, with zero-point terms added, r²SCAN+rVV10 was off by 0.27 eV on average (31% of their mean size), and too low in 2. On the same structures the error was 0.26 eV (30%) in HSE06-D3(BJ), 0.28 eV (33%) in rev-vdW-DF2, 0.48 eV (56%) in RPBE. Of 5 differences over 0.3 eV between those cases, r²SCAN+rVV10 had the right sign in 3, and was off by 0.45 eV (55%) on average. One reference was measured in supercritical CO₂, and one is our slope through two measured rates. No barrier of a metal precursor, or on a nitride, was checked. As a rough test of energies, one molecule's ligand exchanges in r²SCAN+rVV10 released this share of a whole cycle's measured heat, which includes the film's condensation: 72% for Al₂O₃. RPBE has no dispersion term, so can put a state that dispersion binds, as it does a large adsorbed molecule, far too high. The methods' agreement is therefore also counted without it."], "members": [{"member": "Cl", "r²SCAN+rVV10": 0.82, "HSE06-D3(BJ)": 0.81, "rev-vdW-DF2": 0.69, "RPBE": 0.36, "ωB97M-V": 0.84}, {"member": "NEtMe", "note": "Its own record lists a doubt. Its step draws two distant sites together, and its energies may be far lower at a closer pair.", "r²SCAN+rVV10": -0.13, "HSE06-D3(BJ)": -0.15, "rev-vdW-DF2": -0.15, "RPBE": -0.95, "ωB97M-V": -0.12}], "agreement": {"margin": 0.03, "all methods but RPBE": {"on_each_member's_sign": {"agree": 2, "disagree": 0}, "on_each_pair's_order": {"agree": 1, "disagree": 0}}, "all methods": {"on_each_member's_sign": {"agree": 2, "disagree": 0}, "on_each_pair's_order": {"agree": 1, "disagree": 0}}, "HSE06-D3(BJ) against r²SCAN+rVV10": {"on_each_member's_sign": {"agree": 2, "disagree": 0}, "on_each_pair's_order": {"agree": 1, "disagree": 0}, "mean_difference": -0.015, "mean_absolute_difference_as_percent_of_the_mean_size": 3.2, "mean_absolute_difference_in_changes_between_members_as_percent_of_their_mean_size": 1.1}, "rev-vdW-DF2 against r²SCAN+rVV10": {"on_each_member's_sign": {"agree": 2, "disagree": 0}, "on_each_pair's_order": {"agree": 1, "disagree": 0}, "mean_difference": -0.075, "mean_absolute_difference_as_percent_of_the_mean_size": 15.8, "mean_absolute_difference_in_changes_between_members_as_percent_of_their_mean_size": 11.6}, "ωB97M-V against r²SCAN+rVV10": {"on_each_member's_sign": {"agree": 2, "disagree": 0}, "on_each_pair's_order": {"agree": 1, "disagree": 0}, "mean_difference": 0.015, "mean_absolute_difference_as_percent_of_the_mean_size": 3.2, "mean_absolute_difference_in_changes_between_members_as_percent_of_their_mean_size": 1.1}, "RPBE against r²SCAN+rVV10": {"on_each_member's_sign": {"agree": 2, "disagree": 0}, "on_each_pair's_order": {"agree": 1, "disagree": 0}, "mean_difference": -0.64, "mean_absolute_difference_as_percent_of_the_mean_size": 134.7, "mean_absolute_difference_in_changes_between_members_as_percent_of_their_mean_size": 37.9}}}]}